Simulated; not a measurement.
{"formula": "Ca2AlGe", "space_group": "Amm2", "property": "electric field gradients and quadrupole couplings", "method": {"name": "r²SCAN", "program": "dft", "known_error": "In our tests on 74 crystals, 83 quadrupole couplings of various elements lay typically 10% from the measured ones, and within 25% four times in five, though small ones can be far off."}, "notes": ["The gradients are for atoms at rest. Vzz is the tensor's principal value of largest size. A coupling is the size of eQVzz/h, for the isotope's tabulated quadrupole moment Q (Stone, IAEA, INDC(NDS)-0833, 2021). A site's number counts its element's sites in the structure's order."], "caution": "Some of these results are doubtful; see the notes after them.", "structure": {"cell": {"a": 4.161, "b": 4.514, "c": 11.213}, "sites": [["Ca", "2a", 0, 0, 0], ["Ca", "2b", 0.5, 0, 0.2826], ["Al", "2a", 0, 0, 0.7033], ["Ge", "2b", 0.5, 0, 0.5677]], "relaxed_in": "r²SCAN", "starting_structure": "a calculated one from the Open Quantum Materials Database"}, "values": {"sites": {"Ca1": {"Vzz_1e21_V_per_m2": 0.37, "asymmetry": 0.92, "isotope": "43Ca", "quadrupole_coupling_size_MHz": 0.362, "highest_NQR_line_MHz": 0.071}, "Ca2": {"Vzz_1e21_V_per_m2": 1.27, "asymmetry": 0.72, "isotope": "43Ca", "quadrupole_coupling_size_MHz": 1.26, "highest_NQR_line_MHz": 0.254}, "Al": {"Vzz_1e21_V_per_m2": -1.12, "asymmetry": 0.33, "Vzz_axis": "along c", "isotope": "27Al", "quadrupole_coupling_size_MHz": 3.96, "highest_NQR_line_MHz": 1.16}, "Ge": {"Vzz_1e21_V_per_m2": -1.32, "asymmetry": 0.83, "isotope": "73Ge", "quadrupole_coupling_size_MHz": 6.24, "highest_NQR_line_MHz": 0.98}}}, "ground_state": {"method": "r²SCAN", "program": "dft", "energy_above_hull_meV_per_atom": 32, "magnetic_order": "none"}, "notes_on_the_results": {"notes": ["By Löwdin's projections, Al's p orbital along the axis of Vzz holds 0.91 electrons, and the two across it 0.79 each on average. These counts move charge from anions to cations, so they compare only between sites with like neighbours, and to about 0.03 electron. In our tests an imbalance of under 0.2 electron followed the gradient poorly.", "At Ca1, Ca2 and Ge, a coarser mesh of k-points may change the gradient by up to a quarter, or by 0.04 × 10²¹ V/m² where it is small.", "Where the asymmetry is near 1, Vzz's sign and axis say little."]}, "run_times": {"this_property": ["r²SCAN single point with electric field gradients, 2 runs (4 atoms): 13 s (3,840 k-points) and 31 s (9,600 k-points) on 16 vCPUs (AMD EPYC).", "r²SCAN single point (4 atoms, 2,048 k-points): 43 s on 4 vCPUs (AMD EPYC).", "Together these used 15 vCPU-minutes."]}}